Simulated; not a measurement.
{"formula": "Fe3Ni4Al", "space_group": "I4/mmm", "property": "magnetic moments under pressure", "method": {"name": "r²SCAN, from cells of slightly less and more volume with the shape and atoms relaxed, at 0 K", "program": "dft", "known_error": "In our tests of r²SCAN on three strongly magnetic metals, the net moment's fall with pressure was within 12% of the measured one in two of them, but three times too small in YFe₂, and in 29 crystals whose d ln m/d ln V was 1 or more, another meta-GGA found no magnetic order in half, and typically differed by a factor of two in the rest."}, "notes": ["The remaining notes are on the crystal's structure and ground state.", "r²SCAN puts the magnetic metals Cr, Fe and Co too low in energy beside many of their compounds, so one that has been made can seem unstable, most of all where that element is among its competing phases.", "r²SCAN can give a metal moments that are too large, or that the real one lacks, and can choose the wrong order."], "values": {"log_moment_slope_with_log_volume": 0.58, "hydrostatic_bulk_modulus_GPa": 183}, "structure": {"cell": {"a": 3.636, "c": 13.785}, "sites": [["Fe", "2a", 0, 0, 0], ["Fe", "4e", 0, 0, 0.2519], ["Ni", "8g", 0, 0.5, 0.1233], ["Al", "2b", 0, 0, 0.5]], "relaxed_in": "r²SCAN", "starting_structure": "a calculated one from the Alexandria database"}, "ground_state": {"method": "r²SCAN", "program": "dft", "energy_above_hull_meV_per_atom": 39, "magnetic_order": "ferromagnetic"}, "notes_on_the_results": {"notes": ["With 2% less and more volume (steps of 0.02 in ln V), and the shape and atoms relaxed, in the same magnetic order, the pressure changes by +3.82 and −3.51 GPa, which is a bulk modulus of 183 GPa. Each 1% of volume changes a by 0.38% and c by 0.24%.", "The integral of the spin density's size, which is 1.61 μB per atom, changes by −1.19% when squeezed and by +1.12% when stretched, so d ln m/d ln V is 0.58. The net moment changes by −0.123 and +0.112 μB per formula unit."]}, "run_times": {"this_property": ["r²SCAN relaxation in a fixed cell, 5 runs (8 atoms, 1,125 k-points, spin-polarised): from 7 s to 38 s (both of those: 1 step) on 16 vCPUs, summing to 82 s."]}}